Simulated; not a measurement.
{"formula": "Ge", "crystal": "Ge", "space_group": "Fd-3m", "property": "how much a point defect lowers the lattice thermal conductivity", "of": {"defect": "Mg on Ge's site", "site": "8a (0.125, 0.125, 0.125)", "charge": -2, "unpaired_electrons": 0, "guest's_distance_from_that_site_in_r²SCAN_Å": 0.0, "masses_amu": {"Mg": 24.3, "Ge": 72.6}, "1e20_per_cm3_as_percent_of_the_atoms": 0.23}, "series": ["Defects on Ge's site in Ge, at a charge of −2, as scatterers of heat", "Mg on Ge's site in Ge, at each charge, as a scatterer of heat", "Mg on Ge's site in different crystals, at a charge of −2, as a scatterer of heat"], "method": {"programs": "VASP 6.6.1 for the forces, phono3py 4.13 for three-phonon scattering and the Boltzmann equation, FourPhonon 1.3 for four-phonon scattering, and our own scripts for the sum over the three lowest branches, isotope scattering (by Tamura's formula), relaxations, force constants and T-matrix", "steps": ["The defect's spin and starting structure were taken from a separate search of ours in VASP, among several structures.", "It was relaxed in r²SCAN in supercells of 64 and 216 sites, and from r²SCAN's structure in HSE06 and in PBEsol in 64, each at that method's own lattice constants, in a uniform background charge. Since one k-point can distort a defect in the small supercell, r²SCAN relaxed it there with 4 symmetric ones, and the force that one alone then leaves was taken out of the other two methods' relaxations. Its distances and stretching constants are given for the large supercell in r²SCAN, and for the small one in the other two.", "In each of those, force constants were calculated for the guest and its first neighbours, and for any far-moved or spin-bearing atoms and their neighbours, by moves of ±0.02 Å, with symmetry used for equivalent atoms. In r²SCAN's small supercell that was done for the nearest 17 atoms, out to about the second neighbours, and every method takes the outer ones' part from there. HSE06 and PBEsol take the change from the small supercell to the large one from r²SCAN. Further out, to about 11 Å, the change in the force constants comes from the defect's strain and the pure crystal's third-order constants.", "Each phonon's rate of scattering is the T-matrix's, which holds to all orders for one defect in an endless crystal (after Mingo and others, 2010). It's averaged over the defect's orientations, multiplied by the concentration, and added to the phonon's other rates. A rate that is given for a frequency is a weighted mean over the phonons within about 12% of it, each scaled to it as the fourth power (or within about 20% and as the square, for the pure crystal's). So near a sharp resonance it can be far from the rate at that very frequency. Mass and bonds interfere, so their separate parts don't add up to the whole. A resonance here is a frequency at which one scattering channel's phase shift rises through an odd multiple of π/2, where that channel scatters as strongly as it can. It may be sharp or very broad, and is counted only if the shift goes on by at least 0.1π before it falls back. The shifts are found with the crystal's spectrum smoothed over about 0.2% of its highest frequency, so a resonance that needs a sharper feature of that spectrum, such as a flat band's edge, isn't counted. In 200 tests on coarser grids of frequencies and wavevectors, 96% gave the same result within 3%. In the others the lowest resonance moved by up to 60%, or was found on only one grid.", "The pure crystal was relaxed in each method, at 0 K and with no thermal expansion. HSE06's was relaxed in r²SCAN with the hybrid's change in the forces and stress added, as found in a supercell of 64 atoms.", "Its harmonic force constants come from moving each atom by ±0.02 Å, in r²SCAN in a supercell of 216 atoms. HSE06's and PBEsol's are those, plus the method's own difference from r²SCAN in 64 atoms. Each supercell has one k-point, away from Γ, and a cutoff of 420 eV. The host's Ge has its d shell in the PAW core.", "Its third- and fourth-order constants were fitted to the forces in small, randomly shaken supercells, in r²SCAN and in PBEsol. HSE06 has no fit of its own. It takes r²SCAN's, with the third order multiplied by 1.01, the ratio of the two methods' cubic forces in one shaken supercell.", "The conductivity is the lattice's alone, with three-phonon, four-phonon and natural isotope scattering, and is a mean over directions unless one is named. Relaxation times were summed over a mesh of 29,791 wavevectors, except in the three lowest branches, which our own script summed over 6,000 distinct ones that crowd towards Γ. There the three- and four-phonon rates are interpolated, with the three-phonon ones near Γ calculated on meshes two and four times as fine. For longer waves than were calculated, both are taken to fall as the square of the frequency. What the full solution of the Boltzmann equation adds to the relaxation times' result was taken from a mesh of 9,261 wavevectors, and the tunnelling between branches was added."], "known_error": "This method missed our pass mark against measurements at 300 K. For 11 impurities that give few free carriers, r²SCAN's added thermal resistivity is typically off by a factor of 1.6, either way, where the mark was 1.5. The worst three are off by 2.5 to 3, and the conductivity itself typically by 22%. Of 21 pairs of their samples that differ clearly, 15 are in the right order. A twelfth impurity gave no result. It's much worse for dopants that give free carriers. For five in Si, 3C-SiC and GaN, the measured added resistivity is typically four times r²SCAN's, and can be far more, probably because the carriers' own scattering is left out. So these values aren't those of a crystal with that many free carriers. The change in the force constants is cut off beyond the nearest atoms, in every method alike. Against r²SCAN's own forces for a frozen sound wave, on ten dopants, that put the bonds' part of the scattering off by about 10% in the middle of the acoustic band, and by a typical factor of 1.5 (2.7 at worst) at the lowest frequencies tested, either way. Against published calculations of 12 defects, r²SCAN's added resistivity is within 40% for nine. For three shallow dopants it's about two to four times smaller than theirs, which we haven't explained."}, "results": {"r²SCAN": {"mean_conductivity_at_300_K_without_free_carriers_W_per_m_K": {"pure": 57.9, "1e17 per cm³": 57.8, "1e18 per cm³": 57.0, "1e19 per cm³": 51.3, "1e20 per cm³": 33.6, "1e21 per cm³": 13.2}, "defects_per_cm3_that_lower_it_by": {"a tenth": 8.5e+18, "half": 1.6e+20}, "with_1e20_defects_per_cm3": {"fall_at_300_K_percent": 42, "added_thermal_resistivity_at_300_K_m_K_per_kW": 12, "conductivity_at_300_K_with_part_of_the_scattering_W_per_m_K": {"the change of mass alone": 51.6, "the change of the bonds alone": 33.4}, "other_conductivities_W_per_m_K": {"at 200 K": {"pure": 90.7, "with_defects": 45.9}, "at 400 K": {"pure": 42.4, "with_defects": 26.7}, "at 600 K": {"pure": 27.0, "with_defects": 19.0}, "with boundaries that limit free paths to 20 nm, at 300 K": {"pure": 8.64, "with_defects": 6.79}, "with boundaries that limit free paths to 100 nm, at 300 K": {"pure": 19.9, "with_defects": 12.8}, "with boundaries that limit free paths to 1000 nm, at 300 K": {"pure": 37.5, "with_defects": 20.7}}, "below_which_half_of_the_heat_is_carried_by_relaxation_times_at_300_K": {"frequency_THz": {"pure": 1.7}, "free_path_nm": {"pure": 270}}, "mean_scattering_rates_of_phonons_at_300_K_per_ns": {"0.5 THz": {"by_the_defects": 0.09, "by_their_mass_alone": 0.0047, "by_their_bonds_alone": 0.086, "in_the_pure_crystal": 0.72}, "1 THz": {"by_the_defects": 1.8, "by_their_mass_alone": 0.078, "by_their_bonds_alone": 1.8, "in_the_pure_crystal": 3.2}, "1.5 THz": {"by_the_defects": 18, "by_their_mass_alone": 0.46, "by_their_bonds_alone": 23, "in_the_pure_crystal": 8.7}, "2 THz": {"by_the_defects": 130, "by_their_mass_alone": 2.9, "by_their_bonds_alone": 160, "in_the_pure_crystal": 21}, "3 THz": {"by_the_defects": 55, "by_their_mass_alone": 18, "by_their_bonds_alone": 64, "in_the_pure_crystal": 58}, "4 THz": {"by_the_defects": 10, "by_their_mass_alone": 21, "by_their_bonds_alone": 9.4, "in_the_pure_crystal": 55}}}, "lowest_resonance": "none up to 5 THz, below which over 90% of the pure crystal's heat is carried", "the_guest's_neighbours": [{"to": "4 Ge", "distance_Å": 2.51, "stretching_constant_eV_per_Å2": 6.3}], "Ge's_neighbours_in_the_pure_crystal": [{"to": "4 Ge", "distance_Å": 2.46, "stretching_constant_eV_per_Å2": 6.8}], "principal_stiffnesses_against_moving_that_atom_alone_eV_per_Å2": {"Mg": [8.5, 8.5, 8.5], "Ge in the pure crystal": [11.7, 11.7, 11.7]}}, "HSE06": {"mean_conductivity_at_300_K_without_free_carriers_W_per_m_K": {"pure": 63.6, "1e17 per cm³": 63.5, "1e18 per cm³": 62.5, "1e19 per cm³": 55.8, "1e20 per cm³": 36.0, "1e21 per cm³": 14.0}, "defects_per_cm3_that_lower_it_by": {"a tenth": 7.6e+18, "half": 1.5e+20}, "with_1e20_defects_per_cm3": {"fall_at_300_K_percent": 43, "added_thermal_resistivity_at_300_K_m_K_per_kW": 12, "conductivity_at_300_K_with_part_of_the_scattering_W_per_m_K": {"the change of mass alone": 56.5, "the change of the bonds alone": 35.7}, "other_conductivities_W_per_m_K": {"at 200 K": {"pure": 99.6, "with_defects": 49.1}, "at 400 K": {"pure": 46.5, "with_defects": 28.7}, "at 600 K": {"pure": 29.7, "with_defects": 20.5}, "with boundaries that limit free paths to 20 nm, at 300 K": {"pure": 8.86, "with_defects": 6.9}, "with boundaries that limit free paths to 100 nm, at 300 K": {"pure": 20.7, "with_defects": 13.0}, "with boundaries that limit free paths to 1000 nm, at 300 K": {"pure": 39.8, "with_defects": 21.4}}, "below_which_half_of_the_heat_is_carried_by_relaxation_times_at_300_K": {"frequency_THz": {"pure": 1.7}, "free_path_nm": {"pure": 320}}, "mean_scattering_rates_of_phonons_at_300_K_per_ns": {"0.5 THz": {"by_the_defects": 0.09, "by_their_mass_alone": 0.0045, "by_their_bonds_alone": 0.086, "in_the_pure_crystal": 0.64}, "1 THz": {"by_the_defects": 1.8, "by_their_mass_alone": 0.075, "by_their_bonds_alone": 1.8, "in_the_pure_crystal": 2.8}, "1.5 THz": {"by_the_defects": 17, "by_their_mass_alone": 0.44, "by_their_bonds_alone": 23, "in_the_pure_crystal": 8.0}, "2 THz": {"by_the_defects": 140, "by_their_mass_alone": 2.7, "by_their_bonds_alone": 170, "in_the_pure_crystal": 18}, "3 THz": {"by_the_defects": 59, "by_their_mass_alone": 18, "by_their_bonds_alone": 68, "in_the_pure_crystal": 58}, "4 THz": {"by_the_defects": 14, "by_their_mass_alone": 27, "by_their_bonds_alone": 14, "in_the_pure_crystal": 53}}}, "lowest_resonance": "none up to 5 THz, below which over 90% of the pure crystal's heat is carried", "the_guest's_neighbours": [{"to": "4 Ge", "distance_Å": 2.5, "stretching_constant_eV_per_Å2": 6.6}], "Ge's_neighbours_in_the_pure_crystal": [{"to": "4 Ge", "distance_Å": 2.46, "stretching_constant_eV_per_Å2": 7.2}], "principal_stiffnesses_against_moving_that_atom_alone_eV_per_Å2": {"Mg": [8.5, 8.5, 8.5], "Ge in the pure crystal": [12.1, 12.1, 12.1]}}, "PBEsol": {"mean_conductivity_at_300_K_without_free_carriers_W_per_m_K": {"pure": 48.4, "1e17 per cm³": 48.3, "1e18 per cm³": 47.4, "1e19 per cm³": 41.7, "1e20 per cm³": 26.5, "1e21 per cm³": 10.6}, "defects_per_cm3_that_lower_it_by": {"a tenth": 6.3e+18, "half": 1.3e+20}, "with_1e20_defects_per_cm3": {"fall_at_300_K_percent": 45, "added_thermal_resistivity_at_300_K_m_K_per_kW": 17, "conductivity_at_300_K_with_part_of_the_scattering_W_per_m_K": {"the change of mass alone": 44.0, "the change of the bonds alone": 26.4}, "other_conductivities_W_per_m_K": {"at 200 K": {"pure": 77.1, "with_defects": 36.4}, "at 400 K": {"pure": 35.0, "with_defects": 21.1}, "at 600 K": {"pure": 21.8, "with_defects": 14.7}, "with boundaries that limit free paths to 20 nm, at 300 K": {"pure": 7.3, "with_defects": 5.65}, "with boundaries that limit free paths to 100 nm, at 300 K": {"pure": 16.0, "with_defects": 10.0}, "with boundaries that limit free paths to 1000 nm, at 300 K": {"pure": 30.3, "with_defects": 15.9}}, "below_which_half_of_the_heat_is_carried_by_relaxation_times_at_300_K": {"frequency_THz": {"pure": 1.4}, "free_path_nm": {"pure": 370}}, "mean_scattering_rates_of_phonons_at_300_K_per_ns": {"0.5 THz": {"by_the_defects": 0.17, "by_their_mass_alone": 0.0061, "by_their_bonds_alone": 0.17, "in_the_pure_crystal": 0.77}, "1 THz": {"by_the_defects": 4.2, "by_their_mass_alone": 0.1, "by_their_bonds_alone": 4.6, "in_the_pure_crystal": 3.5}, "1.5 THz": {"by_the_defects": 110, "by_their_mass_alone": 0.73, "by_their_bonds_alone": 190, "in_the_pure_crystal": 12}, "2 THz": {"by_the_defects": 110, "by_their_mass_alone": 4.5, "by_their_bonds_alone": 110, "in_the_pure_crystal": 34}, "3 THz": {"by_the_defects": 58, "by_their_mass_alone": 22, "by_their_bonds_alone": 62, "in_the_pure_crystal": 80}, "4 THz": {"by_the_defects": 6.5, "by_their_mass_alone": 4.9, "by_their_bonds_alone": 4.9, "in_the_pure_crystal": 99}}}, "lowest_resonance": {"frequency_THz": 1.7}, "the_guest's_neighbours": [{"to": "4 Ge", "distance_Å": 2.5, "stretching_constant_eV_per_Å2": 6.3}], "Ge's_neighbours_in_the_pure_crystal": [{"to": "4 Ge", "distance_Å": 2.47, "stretching_constant_eV_per_Å2": 6.6}], "principal_stiffnesses_against_moving_that_atom_alone_eV_per_Å2": {"Mg": [7.9, 7.9, 7.9], "Ge in the pure crystal": [10.9, 10.9, 10.9]}}}, "agreement": "At 300 K, 1e20 of these defects per cm³ lower the mean conductivity by 42% in r²SCAN, 43% in HSE06 and 45% in PBEsol. So the methods roughly agree on the added resistivity, whose largest value is 1.42 times the smallest. Beside that of the Ge that it replaces, the guest's mean stiffness is 27% lower in r²SCAN, 30% lower in HSE06 and 28% lower in PBEsol. In every method the change of the bonds alone scatters more than that of mass. The lowest resonance is at 1.7 THz in PBEsol, but r²SCAN and HSE06 have none in the range that was searched.", "structure": {"host": {"cell_in_Å": {"r²SCAN": {"a": 5.68}, "HSE06": {"a": 5.675}, "PBEsol": {"a": 5.701}}, "sites_in_r²SCAN": [["Ge", "8a", 0.125, 0.125, 0.125]], "origin_choice": 2, "starting_structure": "a measured one from the Crystallography Open Database"}, "the_guest's_place_in_r²SCAN_as_fractions_of_the_cell": [0.125, 0.125, 0.125], "nearby_atoms_in_r²SCAN_in_Å_from_the_guest_with_x_along_a_and_y_in_the_plane_of_a_and_b": [["Mg", 0.0, 0.0, 0.0], ["Ge", 1.45, -1.45, 1.45], ["Ge", 1.45, 1.45, -1.45], ["Ge", -1.45, 1.45, 1.45], ["Ge", -1.45, -1.45, -1.45], ["Ge", -0.04, 2.85, 2.85], ["Ge", -0.04, -2.85, -2.85], ["Ge", -2.85, -2.85, -0.04], ["Ge", -2.85, 0.04, 2.85], ["Ge", 2.85, 2.85, -0.04], ["Ge", 2.85, 0.04, -2.85], ["Ge", 0.04, 2.85, -2.85], ["Ge", -2.85, -0.04, -2.85], ["Ge", -2.85, 2.85, 0.04], ["Ge", 0.04, -2.85, 2.85], ["Ge", 2.85, -2.85, 0.04], ["Ge", 2.85, -0.04, 2.85]]}, "notes": {"on all the methods": ["These values are for this defect alone, spread at random, with no clusters or precipitates. The higher concentrations may be far more than the crystal can dissolve.", "A charged defect comes with free carriers or with other defects that balance its charge, and their own scattering is left out, as is any heat that carriers conduct. For a shallow dopant, the free carriers can scatter more than the dopant does.", "Spin–orbit coupling is left out.", "In r²SCAN, the added resistivity at 1e20 per cm³ changes by 2.1% without the finest mesh of wavevectors, by relaxation times, and by 7.3% if the second neighbours' own force constants come from the strain alone.", "The pure crystal's band gap closes, or nearly so, at Γ in PBEsol. The supercells' k-points avoid Γ, and have a gap.", "The pure crystal's own force constants and scattering rates were calculated once beforehand, in 178 core-hours, which the runs below leave out.", "VASP prints its BRMIX warning once in a charged cell's first, rough run, since that starts from neutral atoms' density. That one is harmless."], "on r²SCAN": ["Left free, it lost some of the symmetry of r²SCAN's structure in the small supercell, but gained only 2 meV by that. The single k-point lacks that symmetry too and is the likely cause, so it was relaxed again with the symmetry held, and that is the structure used."], "on PBEsol": ["Its highest filled level lies only 0.31 eV below the lowest empty one of that spin. The force constants are sensitive to that gap, and phonons may also scatter by exciting the electrons, which is left out.", "Left free, it lost some of the symmetry of r²SCAN's structure in the small supercell, but gained under 1 meV by that. The single k-point lacks that symmetry too and is the likely cause, so it was relaxed again with the symmetry held, and that is the structure used."]}, "run_times": ["r²SCAN relaxation in VASP, 3 runs (64 to 216 atoms): 380 to 1,248 s each on 32 vCPUs (AMD EPYC).", "r²SCAN relaxation in VASP (64 atoms): 59 s on 16 vCPUs (AMD EPYC).", "r²SCAN force constants in VASP (64 atoms): 750 s on 16 vCPUs (AMD EPYC).", "the change in the force constants, and the supercell's stability, 4 runs: 2 to 3 s each on 4 vCPUs (AMD EPYC, Intel Xeon).", "r²SCAN force constants in VASP, 2 runs (216 atoms): 1,264 to 1,360 s each on 32 vCPUs (AMD EPYC).", "the T-matrix, and the Boltzmann equation in phono3py, 3 runs: 291 to 360 s each on 16 vCPUs (AMD EPYC, Intel Xeon).", "the scattering's phase shifts, for any resonances, 3 runs: 91 to 95 s each on 16 vCPUs (Intel Xeon).", "HSE06 relaxation in VASP (64 atoms): 331 s on 16 vCPUs (AMD EPYC).", "HSE06 force constants in VASP (64 atoms): 1,420 s on 16 vCPUs (AMD EPYC).", "PBEsol relaxation in VASP, 2 runs (64 atoms): 41 to 57 s each on 16 vCPUs (AMD EPYC).", "PBEsol force constants in VASP (64 atoms): 370 s on 16 vCPUs (AMD EPYC)."]}